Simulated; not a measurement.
{"formula": "Pt3Cu2Au", "space_group": "Fddd", "property": "optical response and colour of a metal", "method": {"name": "r²SCAN", "program": "dft", "known_error": "In our tests on 21 metals, its reflectance near 633 nm missed the measured one by 4 percentage points in the median, but by 19 to 28 in copper, TiN and AuAl₂, and in an earlier test by 38 in VN."}, "notes": ["The spectrum is that of independent particles, without local fields or spin–orbit coupling. The free electrons' damping isn't calculated, but taken as 0.1 eV. The transitions between bands are smeared by 0.1 eV, and their lifetimes, which would smooth peaks and dips, are left out.", "A reflectance is a flat surface's at normal incidence, and the colour is that of its mirror reflection in daylight. They and ε are means over polarisations. The film is free-standing and has that mean ε, and the sunlight is AM1.5G. The sphere is far smaller than the wavelength, and a value for a range is a mean over photon energy.", "r²SCAN puts the filled d bands of Cu too high, so any transitions from them begin too low, in a true metal by some tenths of an eV.", "The lowest plasmon is taken as the first energy at which ε₁ rises through zero with an ε₂ under 2, or under 5 if that zero is sharp."], "values": {"unscreened_plasma_energy_of_free_electrons_eV": 3.59, "least_unscreened_plasma_energy_over_polarisations_eV": 3.36, "polarisation_of_plasmon_and_onset": "along a", "lowest_plasmon_eV": null, "interband_onset_eV": null, "reflectance_percent": {"450 nm": 60, "550 nm": 65, "633 nm": 69, "650 nm": 69}, "permittivity_at_633_nm": {"ε1": -13, "ε2": 22}, "interband_ε2": {"0.5 eV": 103, "0.75 eV": 83, "1 eV": 66, "1.25 eV": 58, "1.5 eV": 37, "2 eV": 21, "3 eV": 12, "5 eV": 5.0}, "plasmonic_quality_−ε1/ε2_at_633_nm": 0.62, "colour_CIELAB": {"L*": 85, "a*": 1, "b*": 4, "C*": 4}, "sunlight_absorbed_by_an_opaque_piece_percent": 30, "daylight_through_a_10_nm_film_percent": 21, "width_of_hyperbolic_range_eV": 0.0, "absorption_of_a_small_sphere_in_water_um2_per_um3": {"400 to 700 nm": 16, "700 to 1350 nm": 2.9}, "mean_interband_ε2_from_800_to_2500_nm": 67}, "structure": {"origin_choice": 2, "cell": {"a": 5.513, "b": 7.701, "c": 16.46}, "sites": [["Pt", "8a", 0.125, 0.125, 0.125], ["Pt", "16g", 0.125, 0.125, 0.2878], ["Cu", "16g", 0.125, 0.125, 0.4568], ["Au", "8b", 0.125, 0.125, 0.625]], "relaxed_in": "r²SCAN", "starting_structure": "a calculated one from the Alexandria database"}, "ground_state": {"method": "r²SCAN", "program": "dft", "energy_above_hull_meV_per_atom": 37, "magnetic_order": "none"}, "notes_on_the_results": {"notes": ["The free electrons' plasma energy is 3.59 eV (3.8 along a, 3.4 along b and 3.6 along c). The plasmon is given for light polarised along a, where the crystal conducts best. That polarisation's ε₁ first rises through zero at 5.81 eV, but with an ε₂ of 4.7 that is too damped to count as a plasmon. With such a loss a zero counts only if its width is under a fifth of its energy, and this one's width is more than that energy. That polarisation has no plasmon up to 24 eV.", "For light polarised along a, the ε₂ of the transitions between bands is already over 1 at 0.3 eV, the lowest energy that is looked at, so no onset is given.", "At 633 nm, depending on the polarisation, it reflects 66% along a, 70% along b and 70% along c, a contrast of 4 points.", "The absorption of a small sphere of it in water has no strong, clear peak between 0.5 and 5 eV, but rises to 90 μm² per μm³ by 5 eV. The sphere's plasmon needs ε₁ near −3.5 and a small ε₂.", "From 6.99 eV to 7.50 eV, ε₁ is negative for one polarisation and positive for another, and that is the widest of several such stretches. But to count as hyperbolic it has to be larger in size than ε₂ in both, and no such range is 0.05 eV wide. Within that stretch it comes nearest at 7.20 eV, where ε is 0.30 + 4.5i along a, 0.40 + 4.6i along b and −0.13 + 4.8i along c."]}, "run_times": {"this_property": ["r²SCAN single point with independent-particle optics (12 atoms, 351 k-points, 197 bands, k·p interpolation between the k-points): 1.8 min on 4 vCPUs (AMD EPYC)."]}}